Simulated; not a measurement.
{"formula": "GeSi", "space_group": "F-43m", "property": "a dopant's or impurity's charge states, levels and formation energy", "of": {"defect": "Ru on Ge's site"}, "series": ["Guests on Ge's site in GeSi (F-43m)", "Ru on Ge's site in different crystals"], "results": {"r²SCAN": {"method": {"name": "r²SCAN supercell at one k-point, searched from several starting structures in PBEsol, corrected for its size, and set against HSE06's band edges, with the energies of the states that are stable or nearly so from a larger supercell of 128 atoms at four k-points", "program": "VASP 6.6.1 for the supercells and the alignment of the band edges, and our DFT code for the host's permittivities, gap in HSE06 and competing phases, with our own scripts for the search, the relaxations and the size correction", "known_error": "As it's run here, against 33 measured levels of 4d and 5d metals on a site (21 in Si or Ge), this method was 0.18 eV off on average, or 14% of the gap (35% at worst), and mostly too high, where guessing mid-gap is 26% off. Any that it didn't find in the gap (5) count as at its edge. That passed our mark. The tests of the method as it's run here weren't blind: the calculation, and our rules for which values count, were refined after results on those cases had been seen, though nothing was fitted to them. Formation energies were checked only for 8 interstitial 3d metals in Si, and were 0.43 eV (16%) from measured ones on average, and mostly too low.", "formation_energies": "They are VASP's, all lowered by 0.02 eV, which is our DFT code's difference from it on single points at a charge of 0, each with its own elements. That is because VASP's PAW files here are lighter."}, "values": {"host_band_gap_in_HSE06_eV": 1.09, "stable_charges": [0, -1], "further_charges_may_be_stable": true, "transition_levels": [{"charges": "0/-1", "above_valence_band_eV": 0.95, "below_conduction_band_eV": 0.14}], "formation_energy_with_fermi_level_at_valence_band_top_eV": {"0": 2.44, "-1": 3.39, "-2": 4.73}, "formation_energy_with_fermi_level_in_mid_gap_eV": 2.44, "growth_for_these_energies": {"favours_the_defect": "most", "chemical_potentials_from_elements_at_0_K_eV": {"Ru": -1.7, "Ge": 0.0}, "in_equilibrium_with": ["the phases into which the crystal would decompose, in its place", "elemental Ge", "elemental Si", "solid RuSi₂ from the Materials Project"]}, "unpaired_electrons": {"0": 0, "-1": 1}}, "bader_charges": {"method": "Bader's partition of r²SCAN's density in our DFT code, on VASP's structures and spins, in units of e. They are usually much smaller than formal charges.", "by_the_cell's_charge": {"0": {"guest": -1.2, "atom_that_it_replaces": -0.35, "nearest_neighbours": [{"element": "Si", "count": 4, "mean_charge": 0.56, "in_the_perfect_crystal": 0.35}]}, "−1": {"guest": -1.33, "atom_that_it_replaces": -0.35, "nearest_neighbours": [{"element": "Si", "count": 4, "mean_charge": 0.61, "in_the_perfect_crystal": 0.35}]}}}, "second_code": {"method": "Our DFT code repeated the stable states in r²SCAN as single points on VASP's structures and spins, with its own PAW files and its own energies of the elements. It then searched each for a lower electronic state, with the spin free and the atoms held. The structures, the band edges, any change in a larger supercell and any hydrogen-like estimate are taken from the first calculation, so those aren't checked.", "levels_above_valence_band": {"(0/−1)": {"VASP_eV": 0.95, "dft_eV": 0.94, "difference_as_percent_of_the_gap": -0.7}}, "formation_energy_from_the_elements_in_mid_gap": {"VASP_eV": 0.76, "dft_eV": 0.74, "difference_as_percent": -2.9}, "search_by_charge": {"0": "It found no state more than 0.05 eV lower.", "−1": "It found no state more than 0.05 eV lower."}}, "g0w0": {"method": "Our DFT code ran G₀W₀ from r²SCAN, without spin–orbit coupling, on the host's own cell, with a k-mesh of 4×4×4, and on the defect's closed shells, with the supercell's 54 sites and one k-point. A closed shell's quasiparticle gives the level with the atoms held, and our own code corrects that for the cell's size, taking its charge as a point. VASP's energy of the relaxation that follows is added where an electron leaves, and subtracted where one arrives. A level that takes several electrons at once is the mean of its steps. These levels weren't converged in the cell's size or checked against measurements, and a d or f level can depend strongly on the functional from which G₀W₀ starts.", "host's_gap_eV": 1.18, "levels": {"(0/−1)": {"r²SCAN's_level_as_percent_of_HSE06's_gap": 87, "G₀W₀'s_level_above_its_valence_band_eV": 1.03, "as_percent_of_its_gap": 88, "steps": [{"from_charge": 0, "to_charge": -1, "G₀W₀'s_level_with_the_atoms_held_eV": 1.03, "r²SCAN's_relaxation_energy_eV": 0.23, "change_in_a_larger_supercell_eV": 0.24}]}}}}, "HSE06": {"method": {"name": "HSE06 supercell at one k-point, with the atoms relaxed from where r²SCAN left them after a search in PBEsol, and corrected for its size, with r²SCAN's changes of energy in a larger supercell of 128 atoms at four k-points", "program": "Our DFT code, after the semilocal runs in VASP 6.6.1, with our own scripts for the search, the relaxations and the size correction", "known_error": "As it's run here, against 33 measured levels of 4d and 5d metals on a site (21 in Si or Ge), this method was 0.12 eV off on average, or 10% of the gap (32% at worst), and mostly too high, where guessing mid-gap is 26% off. Any that it didn't find in the gap (6) count as at its edge. That passed our mark. The tests of the method as it's run here weren't blind: the calculation, and our rules for which values count, were refined after results on those cases had been seen, though nothing was fitted to them."}, "values": {"host_band_gap_eV": 1.09, "stable_charges": [0, -1], "further_charges_may_be_stable": true, "transition_levels": [{"charges": "0/-1", "above_valence_band_eV": 0.91, "below_conduction_band_eV": 0.18}], "capture_of_a_carrier": {"check_of_the_relaxation_energy": {"method": "r²SCAN in VASP, on its own structures, corrected for each cell's size", "in_the_first_supercell_at_one_k_point_eV": 0.21, "in_128_atoms_with_four_k_points_eV": 0.08, "note": "With those four the defect's level is a partly filled band, which can hide a real Jahn–Teller distortion, so that cell's value may itself be too low."}, "doubt": "In r²SCAN a larger supercell with four k-points makes the relaxation energy 62% lower. With those four the defect's level is a partly filled band, which can hide a real Jahn–Teller distortion, so that cell's value may itself be too low. Neither cell's value is known to be right. This capture's own is the first cell's, so it and the distance, Huang–Rhys factor, barrier and emission that go with it can't be trusted. The zero-phonon line doesn't depend on it.", "charge_before": -1, "captures": "hole", "zero_phonon_line_eV": 0.91, "relaxation_energy_eV": 0.26, "mean_phonon_energy_meV": 31, "huang_rhys_factor": null, "classical_barrier_to_nonradiative_capture_eV": null, "emission_peak_if_radiative_eV": null, "emission_width_at_300_K_eV": null}}}, "DD-RSH-CAM": {"method": {"name": "DD-RSH-CAM supercell at one k-point, with the atoms relaxed from where r²SCAN left them after a search in PBEsol, and corrected for its size, with r²SCAN's changes of energy in a larger supercell of 128 atoms at four k-points", "program": "Our DFT code, after the semilocal runs in VASP 6.6.1, with our own scripts for the search, the relaxations and the size correction", "known_error": "As it's run here, against 31 measured levels of 4d and 5d metals on a site (21 in Si or Ge), this method was 0.17 eV off on average, or 13% of the gap (32% at worst), and mostly too high, where guessing mid-gap is 25% off. Any that it didn't find in the gap (6) count as at its edge. That passed our mark. It gave no value for 2 more. The tests of the method as it's run here weren't blind: the calculation, and our rules for which values count, were refined after results on those cases had been seen, though nothing was fitted to them."}, "values": {"host_band_gap_eV": 1.01, "stable_charges": [0, -1], "further_charges_may_be_stable": true, "transition_levels": [{"charges": "0/-1", "above_valence_band_eV": 0.89, "below_conduction_band_eV": 0.11}]}}}, "agreement": "The functionals r²SCAN, HSE06 and DD-RSH-CAM agree that this defect can turn negative (an acceptor level), and that it is stable at a charge of 0 and −1. A level counts here however deep it is, and needn't dope the crystal. Further charges may be stable in each. The one level that can be compared is (0/−1): r²SCAN, HSE06 and DD-RSH-CAM put it 87%, 83% and 88% of the way up their gaps, and differ by 5% of the gap. These results aren't independent: the hybrids start from r²SCAN's structures and spins, or from each other's, and try no other charge, and r²SCAN takes HSE06's band edges.", "formation_energy_from_the_elements_in_mid_gap": {"about": "The guest comes from its element at 0 K, and any atom that it replaces returns to its own, so no compound limits their chemical potentials. The Fermi level is in the middle of HSE06's gap, and each method has its own lowest charge there. The elements have r²SCAN's structures and magnetic orders in each method, but for weak moments and moves worth under 0.05 eV, and any change that r²SCAN found in a larger supercell is added in each. Unless it's noted otherwise, the r²SCAN and rev-vdW-DF2 values are VASP's, shifted by our DFT code's difference from it on single points in r²SCAN. The HSE06 value comes from the same code and supercells as its levels, with no dispersion forces. The rev-vdW-DF2 value comes from single points in VASP on r²SCAN's structures and spins, at each charge within 0.5 eV of the lowest in r²SCAN. HSE06's and rev-vdW-DF2's formation energies haven't been checked against measurements. HSE06's value rests on elemental Ru, and a hybrid is poorly suited to a metal with partly filled d bands.", "r²SCAN": {"program": "VASP, shifted towards our DFT code", "charge": 0, "energy_eV": 0.74}, "HSE06": {"program": "our DFT code", "charge": 0, "energy_eV": 0.72, "by_charge_with_fermi_level_at_valence_band_top_eV": {"0": 0.72, "−1": 1.63}}, "rev-vdW-DF2": {"program": "VASP, shifted towards our DFT code", "charge": 0, "energy_eV": 0.78}, "agreement": {"on_the_sign": "they agree", "spread_eV": 0.06, "spread_as_percent_of_the_mean_size": 8}}, "explaining_quantities": {"about": "These are for the first supercell, and the charges that came out stable, except those whose energy is only an estimate. Each functional relaxes from the last one's structure, and stops once it's predicted to gain under 8 meV more (16 in r²SCAN, after its first step), so distances may be a few hundredths of an Å off its own minimum, or still the last one's. One k-point can split bonds that should be equal, by as much as 6% for a soft centre in a narrow gap, and so a splitting of that size doesn't show a real distortion. A guest's move off its site may be false too. Orbitals are Kohn–Sham ones at the supercell's one k-point, which misses the band edges, and count from that functional's own valence-band top with no correction for the cell's charge, so they aren't transition levels. The nearest atoms needn't all be bonded.", "host_band_edges_on_r²SCAN's_structure_with_the_mean_potentials_aligned": {"r²SCAN": {"valence_band_top_eV": 0.0, "conduction_band_bottom_eV": 0.78}, "HSE06": {"valence_band_top_eV": -0.21, "conduction_band_bottom_eV": 0.89}}, "host_static_permittivity_in_r²SCAN_principal_values": [13.0, 13.0, 13.0], "r²SCAN": {"moments_and_shares": "within VASP's atomic spheres", "nearest_atoms_of_the_replaced_atom_Å": {"Si": [2.4, 2.4, 2.41, 2.4]}, "by_charge": {"0": {"nearest_atoms_Å": {"Si": [2.32, 2.33, 2.33, 2.33]}, "guest_off_its_site_Å": 0.05, "largest_move_of_a_host_atom_Å": 0.11, "the_cell's_moment_μB": 0, "highest_filled_orbital": {"eV": -0.36, "percent_on_the_guest": 6}, "lowest_empty_orbital": {"eV": 0.61, "percent_on_the_guest": 45}}, "-1": {"nearest_atoms_Å": {"Si": [2.29, 2.29, 2.3, 2.31]}, "guest_off_its_site_Å": 0.13, "largest_move_of_a_host_atom_Å": 0.18, "the_cell's_moment_μB": 1, "moment_on_the_guest_μB": 0.29, "highest_filled_orbital": {"eV": 0.2, "percent_on_the_guest": 43}, "lowest_empty_orbital": {"eV": 0.73, "percent_on_the_guest": 44}}}}, "HSE06": {"moments_and_shares": "Hirshfeld's and Voronoi's, in our DFT code", "nearest_atoms_of_the_replaced_atom_Å": {"Si": [2.4, 2.4, 2.41, 2.4]}, "by_charge": {"0": {"nearest_atoms_Å": {"Si": [2.31, 2.31, 2.32, 2.32]}, "guest_off_its_site_Å": 0.06, "largest_move_of_a_host_atom_Å": 0.12, "the_cell's_moment_μB": 0, "highest_filled_orbital": {"eV": -0.43, "percent_on_the_guest": 3}, "lowest_empty_orbital": {"eV": 0.96, "percent_on_the_guest": 26}}, "-1": {"nearest_atoms_Å": {"Si": [2.28, 2.28, 2.29, 2.3]}, "guest_off_its_site_Å": 0.13, "largest_move_of_a_host_atom_Å": 0.19, "the_cell's_moment_μB": 1, "moment_on_the_guest_μB": 0.33, "highest_filled_orbital": {"eV": 0.12, "percent_on_the_guest": 22}, "lowest_empty_orbital": {"eV": 1.06, "percent_on_the_guest": 24}}}}, "DD-RSH-CAM": {"moments_and_shares": "Hirshfeld's and Voronoi's, in our DFT code", "nearest_atoms_of_the_replaced_atom_Å": {"Si": [2.4, 2.4, 2.41, 2.4]}, "by_charge": {"0": {"nearest_atoms_Å": {"Si": [2.3, 2.3, 2.3, 2.31]}, "guest_off_its_site_Å": 0.07, "largest_move_of_a_host_atom_Å": 0.14, "the_cell's_moment_μB": 0, "highest_filled_orbital": {"eV": -0.41, "percent_on_the_guest": 3}, "lowest_empty_orbital": {"eV": 0.92, "percent_on_the_guest": 25}}, "-1": {"nearest_atoms_Å": {"Si": [2.27, 2.27, 2.27, 2.29]}, "guest_off_its_site_Å": 0.12, "largest_move_of_a_host_atom_Å": 0.2, "the_cell's_moment_μB": 1, "moment_on_the_guest_μB": 0.35, "highest_filled_orbital": {"eV": 0.11, "percent_on_the_guest": 21}, "lowest_empty_orbital": {"eV": 1.01, "percent_on_the_guest": 23}}}}}, "structure": {"host": {"relaxed_in": "r²SCAN", "relaxed_by": "our DFT code", "cell": {"a": 5.547}, "sites": [["Ge", "4a", 0, 0, 0], ["Si", "4c", 0.25, 0.25, 0.25]], "starting_structure": "a calculated one from the Materials Project"}, "defect_in_r²SCAN": {"supercell_vectors_Å": [[-8.32, 0.0, 8.32], [0.0, 8.32, 8.32], [-8.32, 8.32, 0.0]], "the_16_nearest_atoms_from_the_guest_by_charge_Å": {"0": [["Si", 1.36, -1.3, -1.37], ["Si", -1.37, -1.3, 1.36], ["Si", 1.32, 1.39, 1.32], ["Si", -1.33, 1.38, -1.33], ["Ge", 2.77, -2.71, 0.01], ["Ge", 0.0, -2.72, 2.77], ["Ge", -0.01, -2.71, -2.78], ["Ge", -2.78, -2.71, -0.02], ["Ge", 2.76, 0.07, 2.76], ["Ge", -2.77, 0.07, -2.77], ["Ge", -2.78, 0.08, 2.77], ["Ge", 2.77, 0.08, -2.78], ["Ge", 2.76, 2.82, -0.02], ["Ge", -0.02, 2.82, 2.76], ["Ge", 0.01, 2.81, -2.76], ["Ge", -2.76, 2.81, 0.01]], "-1": [["Si", 1.3, -1.41, -1.27], ["Si", -1.26, -1.41, 1.3], ["Si", 1.41, 1.15, 1.41], ["Si", -1.4, 1.19, -1.41], ["Ge", -2.77, 2.63, -0.02], ["Ge", 2.78, 2.61, 0.03], ["Ge", 0.03, 2.62, 2.78], ["Ge", -0.02, 2.63, -2.77], ["Ge", -2.74, -0.12, 2.76], ["Ge", 2.76, -0.12, -2.74], ["Ge", -2.79, -0.13, -2.8], ["Ge", -2.73, -2.87, 0.02], ["Ge", 0.02, -2.87, -2.73], ["Ge", 2.76, -2.87, 0.0], ["Ge", 0.0, -2.87, 2.76], ["Ge", 2.81, -0.13, 2.81]]}}}, "notes": {"on all the methods": ["Charges from 0 to −4 were calculated, in a supercell of 54 atoms whose images lie 11.8 Å apart. There, at one mean-value k-point, away from Γ, VASP relaxed 29 defect structures with PBEsol, and then, with r²SCAN, the best at each charge that the defect held. A relaxation stops, often at its first step in the second functional, once it is predicted to gain under 4 meV more in the first or 8 meV in the second (16 after its first step), and that gain is counted. One that runs out of steps may have up to 50 meV left. The size correction (after Kumagai and Oba) uses a static permittivity of 13.0. Of the structures in PBEsol, 12 began from random distortions, at charges of 0, −1 and −2. Where PBEsol left other forms near the best there, the lowest few were relaxed in r²SCAN too. That stage found no clearly lower state that is counted.", "Only the nearest neighbours are listed, so longer bonds may be left out.", "Every value leaves out spin–orbit coupling, which in r²SCAN narrows the host's gap by 0.06 eV (7%).", "The host was relaxed with its symmetry kept. On a coarser k-mesh that both codes took, VASP's gap with the supercell's PAW files differs from our DFT code's in HSE06 by +0.009 eV (+0.9%), and in DD-RSH-CAM by +0.058 eV (+5.8%). The conduction-band bottom is set by our DFT code's gap, so depths below it from VASP's cells would change by as much against VASP's own.", "DD-RSH-CAM's share of exact exchange comes from the electronic permittivity in r²SCAN, and wasn't made self-consistent. Fitted to the screening in the random-phase approximation on r²SCAN's bands, its inverse range is 1.22 Å⁻¹.", "The search can still miss a lower structure. In 91 settled defects of a random sample, twelve further random starting structures at each charge that they held lowered the least energy at some Fermi level by over 0.1 eV in 11, in r²SCAN's first supercell. The median of those falls was 0.4 eV (17% of the gap), and the largest 1.9 eV. Counting unstable charges too, 27 of 424 states fell by over 0.1 eV. This record's values include no such further random structures.", "To scale any error here, 0.1 eV is 9.1% of this crystal's gap in HSE06. The tests and other runs of ours that the methods' notes cite mostly used earlier builds of the programs."], "on r²SCAN": ["Aligned by the mean electrostatic potential, HSE06's valence-band top lies 0.21 eV below r²SCAN's, and its conduction-band bottom 0.11 eV above r²SCAN's, whose gap is 0.78 eV with the supercell's settings. Unless it is said below, a deep level stays put while those edges move, so its depth changes by that edge's shift.", "With r²SCAN, VASP also relaxed the states that are stable or nearly so in a larger supercell, of 128 atoms whose images lie 15.7 Å apart, and corrected them likewise. That changed their energies by +0.05 eV at 0, +0.28 eV at −1 and +0.60 eV at −2. In that cell they and the perfect crystal were last relaxed with four k-points in place of one, which by itself changed their energies by up to 0.38 eV. The results include those changes, while the structures are the first cell's. Any other charge takes the change of the nearest one that was repeated. Counting from the valence-band top, the first cell alone gave (0/−1) at 0.71 eV; (−1/−2) at 1.02 eV. A still larger cell might move (0/−1) by up to as much again, either way.", "At a charge of −1, with one unpaired electron and 50% of the atoms' spin on one Ru, it has 4 Si at 2.30 Å, where Ge had 4 Si at 2.40 Å. At a charge of 0, it has 4 Si at 2.33 Å, where Ge had 4 Si at 2.40 Å.", "These energies put the crystal 14 meV per atom above its competing phases of other formulas, which is within the functional's error, so it is taken as level with them, which narrows the chemical potentials' range or fixes them.", "Where Ru has a partly filled d or f shell, its levels are less sure, since r²SCAN misplaces such a shell. No run was made at a positive charge, since the search stops where PBEsol shows no level of the defect's own for more holes, so such a state isn't ruled out.", "With the Fermi level at the valence-band top, the formation energy is 6.73 eV at a charge of −3 and 9.02 eV at −4. By these runs those charges are never stable, and in a larger cell the defect may not keep them.", "The chemical potentials rest on energies at 0 K in r²SCAN, by our DFT code, of the elements, the host and any competing phases, each relaxed within its symmetry and searched for lower magnetic states in small cells. Those phases were picked from lists of known and predicted crystals by earlier calculations and learned potentials' estimates, so one may have been missed. Unmeasured cells that seem to be only the host with a little of the guest weren't counted.", "The potentials depend on a compound of which our lists have no measured structure. If it isn't really so stable, the defect would usually cost less."], "on HSE06": ["Our DFT code then relaxed the perfect cell and five of the defect's structures in HSE06, on the same lattice. The perfect cell's atoms hardly moved. The valence-band top is the perfect cell's highest level, moved by HSE06's step from its k-point to the true top, and the gap of 1.1 eV is HSE06's by our DFT code.", "At each structure's end our DFT code searched for a lower electronic state, with the net spin free. The atoms were held in that search, so it can miss a state that is lower only once they have moved. For the states that count it found none more than 0.03 eV lower.", "With r²SCAN, VASP also relaxed the states that are stable or nearly so in a larger supercell, of 128 atoms whose images lie 15.7 Å apart, and corrected them likewise. That changed their energies by +0.05 eV at 0, +0.28 eV at −1 and +0.60 eV at −2. In that cell they and the perfect crystal were last relaxed with four k-points in place of one, which by itself changed their energies by up to 0.38 eV. HSE06 wasn't run in that cell, and its energies at those charges are given the same changes. A still larger cell might move a level by up to as much again, either way. Any other charge takes the change of the nearest one that was repeated.", "As the Fermi level rises through the gap, the defect's charge goes from 0 to −1. (0/−1) lies 0.91 eV above the valence-band top and 0.18 eV below the conduction-band bottom. No positive state was found to be stable in the gap.", "Counting from the valence-band top, the study from r²SCAN's energies, in the same gap, has (0/−1) at 0.95 eV.", "At a charge of −1, with one unpaired electron and 33% of the atoms' spin on one Ru, it has 4 Si at 2.29 Å, where Ge had 4 Si at 2.40 Å. At a charge of 0, it has 4 Si at 2.32 Å, where Ge had 4 Si at 2.40 Å.", "The defect's own relaxation in HSE06 gained 0.00 eV at 0, 0.00 eV at −1, 0.01 eV at −2, 0.01 eV at −3 and 0.02 eV at −4.", "At a charge of −1 the defect can capture a hole from the valence-band top, which frees 0.91 eV. The atoms then move, by 2.8 amu^½ Å in mass-weighted distance, and give 0.26 eV to phonons. By the forces that set off that motion, the phonons' mean energy is 31 meV. Any error in HSE06's gap passes into these energies. This isn't the light of a transition within Ru's own d or f shells, which wasn't calculated. This hybrid's light, as it's calculated here, wasn't checked against measurement. In r²SCAN a larger supercell with four k-points makes the relaxation energy 62% lower. With those four the defect's level is a partly filled band, which can hide a real Jahn–Teller distortion, so that cell's value may itself be too low. Neither cell's value is known to be right. This capture's own is the first cell's, so it and the distance, Huang–Rhys factor, barrier and emission that go with it can't be trusted. The zero-phonon line doesn't depend on it.", "Where Ru has a partly filled d or f shell, its levels are less sure, since its starting structures and spins come from semilocal functionals, and a hybrid too can misplace such a shell. No run was made at a positive charge, since the search stops where PBEsol shows no level of the defect's own for more holes, so such a state isn't ruled out."], "on DD-RSH-CAM": ["Our DFT code then relaxed the perfect cell and five of the defect's structures in DD-RSH-CAM, on the same lattice. The perfect cell's atoms hardly moved. The valence-band top is the perfect cell's highest level, moved by DD-RSH-CAM's step from its k-point to the true top, and the gap of 1.0 eV is DD-RSH-CAM's by our DFT code. DD-RSH-CAM's share of exact exchange falls from 100% at short range to 8% at long range, which is the inverse of the crystal's electronic permittivity, and is half way between at 0.4 Å.", "At each structure's end our DFT code searched for a lower electronic state, with the net spin free. The atoms were held in that search, so it can miss a state that is lower only once they have moved. For the states that count it found none more than 0.03 eV lower.", "With r²SCAN, VASP also relaxed the states that are stable or nearly so in a larger supercell, of 128 atoms whose images lie 15.7 Å apart, and corrected them likewise. That changed their energies by +0.05 eV at 0, +0.28 eV at −1 and +0.60 eV at −2. In that cell they and the perfect crystal were last relaxed with four k-points in place of one, which by itself changed their energies by up to 0.38 eV. DD-RSH-CAM wasn't run in that cell, and its energies at those charges are given the same changes. A still larger cell might move a level by up to as much again, either way. Any other charge takes the change of the nearest one that was repeated.", "As the Fermi level rises through the gap, the defect's charge goes from 0 to −1. (0/−1) lies 0.89 eV above the valence-band top and 0.11 eV below the conduction-band bottom. No positive state was found to be stable in the gap.", "Counting from the valence-band top, the study from r²SCAN's energies, in HSE06's gap of 1.1 eV, has (0/−1) at 0.95 eV. That puts (0/−1) 0.14 eV below HSE06's conduction-band bottom.", "At a charge of −1, with one unpaired electron and 35% of the atoms' spin on one Ru, it has 4 Si at 2.28 Å, where Ge had 4 Si at 2.40 Å. At a charge of 0, it has 4 Si at 2.30 Å, where Ge had 4 Si at 2.40 Å.", "The defect's own relaxation in DD-RSH-CAM gained 0.01 eV at 0, 0.01 eV at −1, 0.02 eV at −2, 0.02 eV at −3 and 0.02 eV at −4.", "Where Ru has a partly filled d or f shell, its levels are less sure, since its starting structures and spins come from semilocal functionals, and a hybrid too can misplace such a shell. No run was made at a positive charge, since the search stops where PBEsol shows no level of the defect's own for more holes, so such a state isn't ruled out.", "The level (0/−1) lies so near the conduction-band bottom that the charge −1 may not be stable."]}, "run_times": ["HSE06 single point, with a search for lower states, in our DFT code, 2 runs (54 atoms): 10 to 14 s each on one H200.", "HSE06 relaxation, with a search for lower states, in our DFT code, 6 runs (54 atoms): 16 to 25 s each on one H200.", "HSE06 band edges of the host in our DFT code (2 atoms): 5 s on 16 vCPUs (AMD EPYC).", "DD-RSH-CAM single point, with a search for lower states, in our DFT code (54 atoms): 24 s on one H200.", "DD-RSH-CAM relaxation, with a search for lower states, in our DFT code, 5 runs (54 atoms): 18 to 41 s each on one H200.", "DD-RSH-CAM band edges of the host in our DFT code (2 atoms): 8 s on 16 vCPUs (AMD EPYC).", "DD-RSH-CAM relaxation, with a search for lower states, in our DFT code (54 atoms): 28 s on one H100.", "HSE06 relaxation, with a search for lower states, in our DFT code (54 atoms): 217 s on 8 vCPUs (AMD EPYC).", "HSE06 single point of a reference in our DFT code, 2 runs (2 atoms): 18 to 35 s each on 8 vCPUs (AMD EPYC).", "r²SCAN single point, with a search for lower states, in our DFT code, 3 runs (54 atoms): 36 to 81 s each on 8 vCPUs (AMD EPYC, Intel Xeon).", "r²SCAN single point of a reference in our DFT code, 2 runs (2 atoms): 3 to 6 s each on 8 vCPUs (AMD EPYC).", "G₀W₀ of the host in our DFT code (2 atoms): 16 s on 16 vCPUs (Intel Xeon).", "G₀W₀ of a doped supercell in our DFT code (54 atoms): 60 s on 16 vCPUs (Intel Xeon)."]}